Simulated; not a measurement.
{"formula": "CaSi(BO3)2", "space_group": "R-3", "property": "point defect", "of": {"defect": "Ge on B's site"}, "method": {"name": "r²SCAN supercell at one k-point, searched from several starting structures in PBEsol, corrected for its size, and set against HSE06's band edges", "program": "VASP 6.6.1, with our DFT code for the band edges and the permittivity, and pydefect 0.10.1 for the correction"}, "notes": ["Charges from +1 to −1 were calculated, in a supercell of 110 atoms whose images lie 10.6 Å apart. There, at one mean-value k-point, away from Γ, VASP relaxed ten defect structures with PBEsol, and then, with r²SCAN, the best at each charge that the defect held. A relaxation stops, often at its first step in the second functional, once it is predicted to gain under 4 meV more in the first or 8 meV in the second, and that gain is counted. One that runs out of steps may have up to 50 meV left. The size correction (after Kumagai and Oba) uses a static permittivity of 7.3 to 9.0 by axis.", "The remaining notes are on the crystal's structure and ground state.", "The gap in r²SCAN is typically 20 to 30% too narrow, by our tests."], "caution": "Some of these results are doubtful; see the notes after them.", "structure": {"cell": {"a": 4.616, "c": 15.314}, "sites": [["Ca", "3a", 0, 0, 0], ["Si", "3b", 0, 0, 0.5], ["B", "6c", 0, 0, 0.2307], ["O", "18f", 0.0102, 0.4048, 0.9016]], "relaxed_in": "r²SCAN", "starting_structure": "a calculated one from the Open Quantum Materials Database"}, "values": {"host_band_gap_eV": 7.85, "stable_charges": [1, -1], "transition_levels": [{"charges": "+1/-1", "above_valence_band_eV": 4.99, "below_conduction_band_eV": 2.86}], "formation_energy_with_fermi_level_at_valence_band_top_eV": {"+1": -2.24, "0": 2.93, "-1": 7.75}, "formation_energy_with_fermi_level_in_mid_gap_eV": 1.69, "growth_for_these_energies": {"favours_the_defect": "most", "chemical_potentials_from_elements_at_0_K_eV": {"Ge": 0.0, "B": -2.45}, "in_equilibrium_with": ["the phases into which the crystal would decompose, in its place", "elemental Ge", "solid CaB₂O₄ from the Materials Project", "solid Ca₂B₆O₁₁ from the Materials Project", "solid Ca₂GeB₂O₇ (structure by analogy)"]}, "capture_of_a_carrier": {"charge_before": -1, "captures": "hole", "zero_phonon_line_eV": 4.82, "relaxation_energy_eV": 1.71, "mean_phonon_energy_meV": 69, "huang_rhys_factor": null, "classical_barrier_to_nonradiative_capture_eV": 1.41, "emission_peak_if_radiative_eV": 3.11, "emission_width_at_300_K_eV": 0.87}}, "ground_state": {"method": "r²SCAN", "program": "our DFT code", "energy_above_hull_meV_per_atom": 68, "magnetic_order": "none"}, "notes_on_the_results": {"notes": ["Aligned by the mean electrostatic potential, HSE06's valence-band top lies 0.89 eV below r²SCAN's, and its conduction-band bottom 0.22 eV above r²SCAN's, whose gap is 6.74 eV with the supercell's settings. Unless it is said below, a deep level stays put while those edges move, so its depth changes by that edge's shift.", "The level (+1/−1) takes more than one electron at once (negative U), and there the charge 0 lies 0.17 eV higher.", "At a charge of +1, it has 6 O at 1.78 to 2.06 Å, where B had 3 O at 1.37 Å, and lies 0.6 Å off the site. At a charge of −1, it has 3 O at 1.83 Å, where B had 3 O at 1.37 Å, and lies 0.8 Å off the site.", "These energies put the crystal 68 meV per atom above its competing phases of other formulas, so it is taken as level with them, which narrows the chemical potentials' range or fixes them.", "At a charge of −1 the defect can capture a hole from the valence-band top, which frees 4.82 eV. The atoms then move, by 12.5 amu^½ Å in mass-weighted distance, and give 1.71 eV to phonons, so the emission peaks at 3.11 eV. Of that relaxation, 0.41 eV is the correction for the cell's size, mostly for the ions' polarisation beyond it. The motion and its forces are only those within the cell. By the forces that set off that motion, the phonons' mean energy is 69 meV, and so the Huang–Rhys factor is 25. That makes the band 0.81 eV wide at half its height in the cold, and 0.87 eV at 300 K. The two states' parabolas cross 1.4 eV up, which is the classical barrier to capture without light. Any error in HSE06's gap passes into these energies. This capture is at the level (0/−1), 4.82 eV above the valence-band top and 3.03 eV below the conduction-band bottom. That isn't among the levels above, since the state at a charge of 0 misses being stable by 0.17 eV where it comes nearest. In that state, with one unpaired electron and 47% of the atoms' spin on one Ge, it has 3 O at 1.80 Å, where B had 3 O at 1.37 Å, and lies 0.6 Å off the site. Stiff modes rule the phonons' mean energy, and far softer ones the atoms' motion, so that Huang–Rhys factor can't be trusted. The hole is taken from its band's edge, though by this method it first traps itself in this crystal, by 0.94 eV, which would lower the zero-phonon line by as much. In our tests in GaN, this method's emission peaks were 0.15 to 0.9 eV too low.", "O₂ is taken as no richer than at 1000 K and 1 bar, and all else is at 0 K. With the Fermi level less than 2.24 eV above the valence-band top, or less than 0.10 eV below the conduction-band bottom, its energy is below zero, so it would form until it had pushed the Fermi level back. No growth is in equilibrium with so unstable a crystal. Its own atoms' chemical potentials are on average 0.07 eV higher than those that are used, and one element's may be many times that, which would shift the formation energies, but not the levels.", "Only the nearest neighbours are listed, so longer bonds may be left out. HSE06 often makes so wide a gap too narrow, by a few tenths of an eV or, in the widest, by over 2 eV, so levels may lie further from one edge or both than is given, and one just inside the true gap may be missed. The edges' error also passes into the formation energies of charged states, and of those with a shallow or localised carrier."], "on_the_method": {"known_error": "Twenty donors' levels were 0.15 eV from measured ones on average, but the seven deeper than 0.1 eV were 0.4 off and the worst 1.4; formation energies were 0.5 eV off for Schottky and Frenkel pairs, nearly all in halides, and a like calculation of neutral oxygen vacancies was 0.8 eV off."}}, "run_times": {"this_property": ["Our DFT code, r²SCAN single point (10 atoms, 100 k-points): 5 s on 4 vCPUs (AMD EPYC).", "Our DFT code, HSE06 single point with band energies (10 atoms, 4×4×4 k-mesh, bands at 2 k-points): 29 s on 16 vCPUs (AMD EPYC).", "Our DFT code, r²SCAN single point with band energies (10 atoms, 200 k-points, bands at 4 k-points): 9 s on 4 vCPUs (AMD EPYC).", "Our DFT code, r²SCAN DFPT Γ-point phonons, permittivity and Born charges with their ground state (10 atoms, 100 k-points, further k-points of its own for the field's response): 13 s on 16 vCPUs (AMD EPYC).", "pydefect, finite-size charge corrections, 10 runs: 2 to 4 s each on 4 vCPUs (AMD EPYC), summing to 29 s.", "Its runs, timed or not, include those on the perfect crystal, and any on an element, but not those behind its hull of competing phases."]}}